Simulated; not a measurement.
{"formula": "BiIrTe", "space_group": "P2_13", "property": "lattice thermal conductivity", "of": {"temperature_K": 300}, "method": {"name": "the phonons' Boltzmann equation with three-phonon, four-phonon and isotope scattering, and wave-like tunnelling between branches, on forces from r²SCAN", "program": "The DFT code, phono3py 4.13 and FourPhonon 1.3, with our own scripts for the force constants", "known_error": "In our test of r²SCAN near 300 K on 44 crystals that are bonded in three dimensions, it lay typically 13% above single crystals' measured values and 50% above polycrystals', and one in ten was off by a factor of 2."}, "notes": ["The conductivity is a mean over directions, for the perfect lattice as it is at 0 K, whether or not that survives to this temperature.", "The force constants were fitted to the forces in 90 randomly displaced supercells, with Born charges found by perturbation theory with r²SCAN.", "The strongest bonds set the cubic forces' share, which says little of a loosely held atom.", "The carriers' medians are weighted by the heat that each mode carries, and that of the free path needn't be the product of the other two. These medians follow whichever modes still carry the heat, so more scattering can raise them.", "Branches are counted from the lowest at each wavevector.", "The phonons' mesh has 729 wavevectors, and a listed mode's share of the heat is that of all its equivalent wavevectors together. The modes nearest Γ also stand for the longer waves that the mesh misses, so their shares, and those of the lowest frequencies, depend on the mesh.", "The grains' walls are taken to scatter every phonon.", "The crystal is taken as perfectly ordered, and any mixing of its elements on one kind of site, as in a solid solution, would usually lower the conductivity, and greatly if their masses differ widely.", "Wavevectors q are in the reciprocal axes of the conventional cell.", "The vibrations are calculated without spin–orbit coupling, which can shift them with such heavy atoms.", "The remaining notes are on the crystal's structure and ground state.", "With spin–orbit coupling a gap in r²SCAN is usually too narrow, so it needn't be nearer the real one than the gap without."], "caution": "The crystal's structure or ground state is in some doubt; see the notes after the results.", "values": {"conductivity_W_per_m_K": 12, "isotopically_pure_conductivity_W_per_m_K": 12, "conductivity_in_100_nm_grains_W_per_m_K": 6.0, "frequency_below_which_heat_is_carried_in_100_nm_grains_cm-1": {"50%": 64, "90%": 121}, "percent_of_heat_by_the_lowest_three_branches_in_100_nm_grains": 59, "lattice_thermal_diffusivity_mm2_per_s": 7.2, "isochoric_heat_capacity_MJ_per_m3_K": 1.69, "heat_carriers": {"median_free_path_nm": 110, "median_speed_km_per_s": 2.1, "median_lifetime_ps": 44, "percent_of_heat_capacity_that_carries_half_the_heat": 1.8}, "frequency_below_which_heat_is_carried_cm-1": {"50%": 52, "90%": 103}, "percent_of_heat_by_frequency_cm-1": {"0 to 20": 8, "20 to 40": 28, "40 to 60": 27, "60 to 80": 19, "80 to 100": 7, "100 to 120": 5, "120 to 140": 4, "over 140": 3}, "percent_of_heat_by_branch": {"1": 27, "2": 26, "3": 23, "4": 5, "5": 3, "6": 1, "7 to 36": 15}, "modes_that_carry_the_most_heat": [{"branch": 3, "at": "q = (1/9, 0, 0)", "equivalent_wavevectors": 6, "frequency_cm-1": 25, "speed_km_per_s": 4.3, "lifetime_ps": 140, "percent_of_heat": 4.7}, {"branch": 3, "at": "q = (1/9, 1/9, 0)", "equivalent_wavevectors": 12, "frequency_cm-1": 33, "speed_km_per_s": 4.0, "lifetime_ps": 84, "percent_of_heat": 4.2}, {"branch": 2, "at": "q = (1/9, 1/9, 0)", "equivalent_wavevectors": 12, "frequency_cm-1": 21, "speed_km_per_s": 2.6, "lifetime_ps": 140, "percent_of_heat": 3.1}, {"branch": 1, "at": "q = (1/9, 1/9, 0)", "equivalent_wavevectors": 12, "frequency_cm-1": 18, "speed_km_per_s": 2.3, "lifetime_ps": 170, "percent_of_heat": 2.9}, {"branch": 1, "at": "q = (1/9, 0, 0)", "equivalent_wavevectors": 6, "frequency_cm-1": 13, "speed_km_per_s": 2.3, "lifetime_ps": 270, "percent_of_heat": 2.5}, {"branch": 2, "at": "q = (1/9, 0, 0)", "equivalent_wavevectors": 6, "frequency_cm-1": 13, "speed_km_per_s": 2.2, "lifetime_ps": 260, "percent_of_heat": 2.4}, {"branch": 3, "at": "q = (2/9, 1/9, 1/9)", "equivalent_wavevectors": 24, "frequency_cm-1": 55, "speed_km_per_s": 3.6, "lifetime_ps": 39, "percent_of_heat": 2.3}, {"branch": 3, "at": "q = (1/9, 1/9, 1/9)", "equivalent_wavevectors": 8, "frequency_cm-1": 39, "speed_km_per_s": 3.9, "lifetime_ps": 70, "percent_of_heat": 1.9}], "heat_capacity_weighted_anharmonic_linewidth_percent_of_frequency": 0.27, "cubic_forces_at_classical_thermal_displacements_percent_of_harmonic": 13, "four_phonon_percent_of_heat_carrying_phonons_scattering": 4, "tunnelling_percent_of_conductivity": 0}, "structure": {"cell": {"a": 6.568}, "sites": [["Bi", "4a", 0.3688, 0.3688, 0.3688], ["Ir", "4a", 0.0067, 0.0067, 0.0067], ["Te", "4a", 0.6254, 0.6254, 0.6254]], "relaxed_in": "r²SCAN", "starting_structure": "a calculated one from the Alexandria database"}, "ground_state": {"method": "r²SCAN", "program": "dft", "energy_above_hull_meV_per_atom": 0, "magnetic_order": "none"}, "notes_on_the_results": {"notes": ["The conductivity would be 5% higher without four-phonon scattering, and 1% lower in the relaxation-time approximation.", "Our own correction for the longest sound waves, which phono3py's mesh samples poorly, gives 9% of the conductivity.", "By the fitted force constants, the lowest optical mode at Γ is 77 cm⁻¹, with 50% of its kinetic energy on Bi, 27% on Ir and 22% on Te; and the lowest mode of the waves that double the cell, at X, is 53 cm⁻¹, moving the atoms mostly across the wavevector, with 46% of its kinetic energy on Bi, 31% on Ir and 22% on Te. A mode can be low because its atoms are heavy, so these shares needn't show which atom is held most loosely.", "A separate calculation of its harmonic spectrum, by frozen waves, found no imaginary mode at its own wavevectors.", "The remaining notes are on the crystal's structure and ground state.", "Without spin–orbit coupling, a narrow gap in r²SCAN of a compound of Sb, Te, Hg or Tl can be too wide as well as too narrow."]}, "run_times": {"this_property": ["Drawing of randomly displaced supercells: 1 s on 4 vCPUs (AMD EPYC).", "r²SCAN single point, 72 runs: from 10 s (48 atoms, 6 k-points) to 40 s (60 atoms, 12 k-points) on 16 vCPUs, summing to 23 min.", "r²SCAN single point, 22 runs: from 28 s (48 atoms, 4 k-points) to 40 s (36 atoms, 2×2×2 k-mesh) on 4 vCPUs (AMD EPYC), summing to 13 min.", "r²SCAN DFPT permittivity and Born charges with their ground state (12 atoms, 5×5×5 k-mesh, further k-points of its own for the field's response): 26 s on 16 vCPUs (AMD EPYC).", "phono3py and FourPhonon, phonon Boltzmann transport with three-phonon scattering and randomly sampled four-phonon processes, after a fit of force constants to given forces (12 atoms, 729 three-phonon q-points): 1.7 min on 16 vCPUs (AMD EPYC).", "Together these used 7.6 vCPU-hours."]}}